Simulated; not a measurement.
{"material": "amorphous Ge₂₅Si₁₃Te₅₂Se₁₀", "family": "selector and phase-change alloys", "design": {"base": "Te", "second": "Se", "second_percent": 10, "third": "Si", "third_percent": 13, "fourth": "Ge", "fourth_percent": 25}, "nominal_atomic_percent": {"Ge": 25.0, "Se": 10.0, "Si": 13.0, "Te": 52.0}, "method": "One cell of this glass, which learned potentials quenched from the melt and DFT then relaxed. One cell's values scatter about the glass's. The melts were cooled under a load, which was chosen to bring six trial glasses near their measured densities. So fast a quench leaves more disorder than a real glass has, and the composition may really crystallise or unmix. VASP then calculated the cells in r²SCAN+rVV10 at one k-point, without spin. A cell counts as relaxed if no force is over 0.15 eV/Å. A learned potential proposes how the ions follow a strain or a field, and directions in which it slides are pinned. That can leave one cell's modulus a fifth too high. The moduli are Voigt's averages, an upper bound. Neighbours are counted within 0.4 Å of the sum of their covalent radii but not across four-membered rings, and their means are over the atoms. The mean bond length averages each kind of bond's median. The formation energy is from the elements' crystals and molecules, whose runs had their own cutoff and k-meshes, with no correction. The electrons' responses are plain r²SCAN's. The spectrum is of independent electrons on a finer mesh, with the empty bands raised by HSE06's shift. Tauc's line is fitted where α is 100,000 to 400,000 per cm. The index is at 1550 nm, from that spectrum alone. The index leaves out the defects' absorption, below the Tauc gap or under 0.25 eV in r²SCAN. A nearly gapless cell's index can be a fifth from the others'.", "check_against_measurements": {"summary": "Against measurements on chalcogenide films and glasses, this method's mean error, and its root-mean-square error in a change, were: density 3% low and 4% (32 cases, and 1 with no value); Young's modulus 14% low and 20% (32 cases); index 7% high and 11% (18 cases); dielectric constant κ 4% high and 24% (8 cases, and 2 with no value); Tauc gap 22% low and 29% (27 cases). Over amorphous materials of all sorts, they were 1% high and 2% for 50 bond lengths, and 1% high and 13% for 53 coordination numbers. Between like materials the Tauc gap did no better than predicting no change. There were too few cases to judge dielectric constant κ. No formation energy or thermal conductivity was compared.", "properties": {"density": {"bar": "met", "least_change_taken_as_resolved": "10%"}, "Young's modulus": {"bar": "missed, with an error in a change of 20%, against a bar of 13% and 44% for predicting no change", "least_change_taken_as_resolved": "22%"}, "refractive index": {"bar": "missed, with an error in a change of 11%, against a bar of 3.5% and 22% for predicting no change", "least_change_taken_as_resolved": "13%"}, "mean bond length": {"bar": "missed, with an error in a change of 2.7% among films, against a bar of 2% and 22% for predicting no change", "least_change_taken_as_resolved": "4%"}, "mean coordination number": {"bar": "missed, with an error in a change of 13% (15% among films), against a bar of 10% and 69% for predicting no change", "least_change_taken_as_resolved": "17%"}}, "failed": {"Tauc gap, between like materials": "an error in a change of 29%, against a bar of 9% and 24% for predicting no change"}}, "atoms_in_the_cell": {"Ge": 25, "Se": 10, "Si": 13, "Te": 52}, "density_g_per_cm3": 4.986, "youngs_modulus_gpa": 21.867, "mean_coordination": 2.72, "mean_bond_length_angstrom": 2.605, "formation_energy_ev_per_atom": -0.019, "bulk_modulus_gpa": 16.829, "shear_modulus_gpa": 8.519, "failures": [], "structure_from_the_learned_potential": {"cubic_cell_side_angstrom": 14.735, "positions_angstrom": {"Ge": [[4.139, 10.869, 8.413], [1.383, 1.968, 2.875], [14.656, 8.588, 8.278], [8.608, 0.806, 7.578], [7.537, 2.791, 14.673], [14.667, 1.129, 9.961], [6.456, 0.92, 11.512], [2.606, 9.696, 11.305], [7.621, 14.52, 3.708], [13.873, 5.045, 9.049], [2.597, 3.352, 8.939], [12.497, 13.782, 4.835], [7.458, 4.988, 11.957], [3.054, 1.054, 13.195], [1.406, 11.708, 3.719], [14.442, 10.747, 6.982], [7.209, 8.13, 9.594], [6.615, 12.199, 6.285], [5.704, 7.207, 3.825], [6.844, 4.387, 8.37], [10.926, 7.411, 9.141], [13.95, 1.582, 13.913], [13.508, 13.762, 8.886], [2.867, 4.747, 3.998], [11.739, 6.073, 5.918]], "Se": [[8.623, 11.093, 13.661], [3.258, 6.456, 13.798], [2.839, 0.462, 1.591], [4.987, 8.744, 1.863], [1.274, 3.025, 14.05], [6.145, 1.396, 1.495], [6.868, 12.625, 1.661], [14.127, 6.102, 13.633], [0.883, 11.778, 1.385], [1.439, 7.704, 1.75]], "Si": [[0.334, 4.345, 12.472], [7.898, 8.109, 7.303], [11.191, 4.789, 2.608], [5.848, 10.038, 10.146], [1.215, 7.373, 14.202], [6.599, 14.396, 0.115], [3.619, 7.09, 1.252], [0.987, 13.993, 0.99], [9.088, 6.318, 0.348], [8.857, 11.594, 1.158], [10.724, 12.976, 1.68], [10.865, 11.23, 13.236], [10.376, 8.143, 1.114]], "Te": [[10.043, 0.483, 2.542], [11.992, 9.174, 14.203], [2.97, 2.317, 4.952], [0.625, 13.833, 5.059], [1.525, 12.606, 7.449], [7.779, 5.785, 6.311], [0.765, 9.598, 13.103], [8.833, 9.51, 2.583], [13.774, 11.827, 10.679], [4.785, 4.998, 2.177], [3.404, 6.885, 5.31], [10.206, 9.092, 7.224], [2.706, 1.076, 10.35], [11.228, 1.493, 7.251], [5.482, 3.16, 12.806], [4.763, 13.618, 5.061], [4.931, 9.307, 12.365], [11.902, 13.327, 14.185], [0.185, 2.692, 7.798], [2.646, 12.11, 10.444], [11.65, 3.316, 0.571], [2.504, 8.405, 8.964], [6.919, 6.823, 13.977], [13.91, 0.641, 2.195], [1.86, 5.266, 10.707], [12.047, 3.646, 4.646], [6.102, 9.511, 6.113], [10.503, 5.002, 13.417], [11.238, 0.227, 9.724], [5.905, 13.314, 8.532], [3.98, 11.341, 3.676], [8.345, 2.722, 9.686], [7.551, 11.929, 10.272], [9.274, 7.749, 11.154], [8.922, 12.708, 5.384], [5.093, 2.815, 7.221], [14.493, 6.495, 6.645], [12.145, 11.635, 3.244], [0.82, 14.071, 13.225], [0.218, 9.633, 4.699], [0.828, 4.453, 2.419], [4.961, 13.596, 13.162], [11.023, 11.349, 10.743], [5.635, 6.066, 10.053], [13.193, 7.954, 10.351], [11.086, 4.906, 8.324], [8.675, 5.075, 2.511], [7.44, 2.231, 5.583], [13.177, 3.03, 11.466], [12.23, 7.09, 2.511], [8.518, 0.478, 13.39], [12.203, 12.116, 7.031]]}}, "structure_relaxed_by_dft": {"cubic_cell_side_angstrom": 14.735, "positions_angstrom": {"Ge": [[4.183, 10.827, 8.403], [1.394, 1.97, 2.826], [14.702, 8.509, 8.248], [8.577, 0.746, 7.596], [7.513, 2.846, 14.635], [0.043, 1.129, 10.075], [6.403, 1.016, 11.402], [2.613, 9.684, 11.28], [7.517, 14.548, 3.654], [13.899, 4.93, 9.023], [2.709, 3.442, 9.049], [12.425, 13.713, 4.846], [7.426, 5.017, 11.948], [3.091, 1.021, 13.225], [1.362, 11.718, 3.708], [14.444, 10.699, 7.03], [7.279, 8.163, 9.634], [6.623, 12.216, 6.313], [5.796, 7.146, 3.818], [6.812, 4.417, 8.403], [11.004, 7.311, 9.087], [13.877, 1.561, 13.846], [13.443, 13.863, 8.846], [2.851, 4.759, 4.049], [11.706, 5.982, 5.918]], "Se": [[8.629, 11.109, 13.628], [3.272, 6.464, 13.798], [2.832, 0.37, 1.634], [5.081, 8.703, 1.866], [1.176, 3.003, 14.036], [6.088, 1.442, 1.447], [6.876, 12.678, 1.627], [14.095, 6.147, 13.749], [0.753, 11.782, 1.397], [1.501, 7.785, 1.751]], "Si": [[0.248, 4.402, 12.527], [7.938, 8.135, 7.33], [11.208, 4.745, 2.608], [5.921, 10.086, 10.147], [1.228, 7.38, 14.217], [6.568, 14.447, 0.061], [3.649, 7.115, 1.248], [0.96, 13.986, 0.957], [9.104, 6.289, 0.358], [8.843, 11.603, 1.127], [10.71, 12.979, 1.662], [10.886, 11.216, 13.239], [10.348, 8.123, 1.168]], "Te": [[9.984, 0.47, 2.541], [11.98, 9.166, 14.264], [2.864, 2.296, 4.978], [0.61, 13.834, 5.072], [1.532, 12.574, 7.449], [7.826, 5.785, 6.355], [0.777, 9.597, 13.08], [8.799, 9.533, 2.604], [13.805, 11.868, 10.615], [4.773, 5.0, 2.234], [3.503, 6.853, 5.394], [10.27, 9.06, 7.199], [2.854, 1.096, 10.389], [11.181, 1.509, 7.355], [5.436, 3.218, 12.781], [4.721, 13.594, 5.055], [4.944, 9.329, 12.35], [11.863, 13.359, 14.149], [0.332, 2.667, 7.848], [2.658, 12.116, 10.444], [11.696, 3.288, 0.563], [2.56, 8.363, 8.938], [6.974, 6.88, 13.939], [13.89, 0.7, 2.102], [1.801, 5.347, 10.8], [11.98, 3.556, 4.663], [6.098, 9.536, 6.163], [10.512, 4.965, 13.414], [11.12, 0.122, 9.78], [5.84, 13.376, 8.526], [3.953, 11.412, 3.557], [8.295, 2.698, 9.73], [7.562, 12.043, 10.242], [9.372, 7.72, 11.13], [8.891, 12.796, 5.304], [5.121, 2.838, 7.148], [14.525, 6.403, 6.626], [12.102, 11.602, 3.233], [0.831, 14.055, 13.185], [0.206, 9.614, 4.709], [0.868, 4.477, 2.367], [4.887, 13.567, 13.177], [11.101, 11.249, 10.75], [5.625, 6.117, 10.085], [13.247, 7.976, 10.332], [11.126, 4.732, 8.299], [8.688, 5.029, 2.523], [7.447, 2.267, 5.566], [13.106, 3.117, 11.439], [12.214, 7.067, 2.559], [8.471, 0.536, 13.315], [12.215, 12.102, 7.07]]}}, "run_times": ["melt and quench on a learned NEP in LAMMPS, and an anneal on PET-MAD-S 1.6, 6 runs (100 atoms): 1,000 to 1,159 s each on 4 vCPUs (AMD EPYC).", "r²SCAN+rVV10 relaxation in VASP, 6 runs (100 atoms): 497 to 1,513 s each on 16 vCPUs (AMD EPYC).", "r²SCAN response to a field in VASP, 3 runs (100 atoms): 1,528 to 5,761 s each on 16 vCPUs (AMD EPYC, Intel Xeon).", "r²SCAN+rVV10 force constants in VASP, 3 runs (100 atoms): 631 to 788 s each on 16 vCPUs (AMD EPYC).", "r²SCAN+rVV10 elastic constants in VASP, 6 runs (100 atoms): 787 to 1,474 s each on 16 vCPUs (AMD EPYC).", "HSE06 levels in VASP, 4 runs (100 atoms): 188 to 246 s each on 16 vCPUs (AMD EPYC, Intel Xeon).", "r²SCAN optical spectrum in VASP, 4 runs (100 atoms): 702 to 1,082 s each on 16 vCPUs (AMD EPYC).", "r²SCAN response to a field in VASP, with no result: 158 s on 16 vCPUs (AMD EPYC)."]}